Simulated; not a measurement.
{"formula": "AuGaI4", "space_group": "I-4", "property": "effective masses", "method": {"name": "r²SCAN+rVV10 without spin–orbit coupling or phonons, as the bare bands' conductivity masses, averaged over each edge's carriers at 300 K", "program": "The DFT code and BoltzTraP2 26.3.1", "known_error": "In our tests against HSE06 with spin–orbit coupling, r²SCAN's mean masses were 8% off for the electrons of 12 semiconductors and 13% off for the holes of nine, which were mostly too light."}, "notes": ["A carrier's mass is the harmonic mean over directions.", "The distance to the next band is the least at one k-point, among the states within 0.1 eV of the edge.", "Spin–orbit coupling on its heavy atoms can change the masses markedly.", "Spin–orbit coupling splits a degenerate valence top, and can make the holes' density-of-states mass lighter.", "The remaining notes are on the crystal's structure and ground state.", "In our tests on compounds of Rh, Ir, Pd, Pt or Au with oxygen or a halogen, the gap in r²SCAN+rVV10 was typically 30 to 50% narrower than HSE06's, which may itself be too wide.", "With spin–orbit coupling a gap in r²SCAN+rVV10 is usually too narrow, so it needn't be nearer the real one than the gap without."], "structure": {"cell": {"a": 6.182, "c": 11.661}, "sites": [["Au", "2a", 0, 0, 0], ["Ga", "2c", 0, 0.5, 0.25], ["I", "8g", 0.2257, 0.238, 0.3727]], "relaxed_in": "r²SCAN+rVV10", "starting_structure": "a calculated one, made by putting other elements into a structure from the Materials Project or the Crystallography Open Database and relaxing it with the learned potential PET-OMat"}, "values": {"electron_mass_mₑ": 0.66, "electron_masses_by_direction_mₑ": {"in the ab plane": 0.55, "along c": 1.1}, "electron_density_of_states_mass_mₑ": 0.68, "effective_density_of_conduction_states_at_300_K_per_cm3": 1.4e+19, "conduction_bottom_at": "Γ", "distance_to_the_next_conduction_band_eV": 0.81, "hole_mass_mₑ": 1.3, "hole_masses_by_direction_mₑ": {"in the ab plane": 1.3, "along c": 1.3}, "hole_density_of_states_mass_mₑ": 2.9, "effective_density_of_valence_states_at_300_K_per_cm3": 1.2e+20, "valence_top_at": "Γ", "distance_to_the_next_valence_band_eV": 0.0}, "ground_state": {"method": "r²SCAN+rVV10", "program": "dft", "energy_above_hull_meV_per_atom": 28, "magnetic_order": "none"}, "notes_on_the_results": {"notes": ["Two bands meet at the valence top, to within 5 meV."]}, "run_times": {"this_property": ["r²SCAN+rVV10 single point with band energies (6 atoms, 4×4×4 k-mesh, bands at 39 k-points): 16 s on 4 vCPUs (Intel Xeon).", "r²SCAN+rVV10 single point with band energies, 5 runs (6 atoms, 4×4×4 k-mesh): from 5 s (bands at 157 k-points) to 23 s (bands at 320 k-points) on 16 vCPUs, summing to 72 s.", "BoltzTraP2, band interpolation and Boltzmann transport (6 atoms, 4 bands, 689 irreducible k-points): 30 s on 4 vCPUs (Intel Xeon).", "Together these used 22 vCPU-minutes."]}}